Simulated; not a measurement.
{"formula": "K3PaPu2S6", "space_group": "C2/m", "property": "magnetic ground state among collinear orders", "method": {"name": "r²SCAN+rVV10", "program": "dft", "known_error": "On compounds of Ce, Yb and the actinides in our tests, it told rightly whether a magnet has a net moment or is an antiferromagnet in 29 of 41, and gave moments to 30 of 43 that have no magnetic order."}, "notes": ["The moments are spins alone, and a site's is that within a sphere whose radius is about 0.4 of its atom's shortest bond.", "A label such as S1 counts that element's sites, in the structure's order.", "The values with spin–orbit coupling rest on a further run, with no atom moved and the spins started along c. All the others leave it out. A small change in an actinide's spin doesn't show that the coupling matters little.", "The polarisation is averaged over about 0.1 eV.", "Few compounds of Pa have been made, so a missing competing phase is likelier than usual.", "A partly filled 5f shell has several states in r²SCAN, and a calculation can end in one that is up to 0.1 eV per atom above the lowest, with another gap and another ranking of the magnetic orders.", "The moments on protactinium and plutonium are the spins alone, without the orbital moment, which opposes the spin and is usually as large or larger. The real moments on protactinium and plutonium, and their order, may be quite different, or they may vanish. With five 5f electrons plutonium's real moment is about 1 μB at most, and with six it is zero, so a larger spin here doesn't mean a larger real moment.", "r²SCAN+rVV10 can give a metal moments that are too large, or that the real one lacks, and can choose the wrong order."], "caution": "Some of these results are doubtful; see the notes after them.", "values": {"magnetic_order": "ferromagnetic", "kind_of_order_is_decided_in_this_method": false, "net_moment_μB_per_formula_unit": 12.0, "magnetisation_T": 0.44, "site_moments_μB": {"Pa": 1.02, "Pu": 4.98, "S1": -0.05, "S2": -0.05}, "spin_polarisation_at_fermi_level_percent": 100, "whole_band_gap_of_the_insulating_spin_eV": 3.43, "with_spin_orbit": {"sizes_of_spin_moments_μB": {"Pa": 0.93, "Pu": 4.77}, "net_spin_moment_μB_per_formula_unit": 11.61}, "without_it_on_the_same_k_points": {"sizes_of_spin_moments_μB": {"Pa": 1.02, "Pu": 4.98}, "net_spin_moment_μB_per_formula_unit": 12.0}, "list_of_orders": [{"order": "parallel spins", "energy_meV_per_magnetic_atom": 0}, {"order": "spins opposed in none of the Pa–Pu pairs at 4.12 Å, none of the Pa–Pa pairs at 7.13 Å and all of the Pa–Pu pairs at 7.63 Å", "energy_meV_per_magnetic_atom": 0.6}, {"order": "spins opposed in half of the Pa–Pu pairs at 4.12 Å, all of the Pa–Pa pairs at 7.13 Å and none of the Pa–Pu pairs at 7.63 Å", "energy_meV_per_magnetic_atom": 22}, {"order": "spins opposed in all of the Pa–Pu pairs at 4.12 Å, none of the Pa–Pa pairs at 7.13 Å and all of the Pa–Pu pairs at 7.63 Å", "energy_meV_per_magnetic_atom": 41}]}, "structure": {"cell": {"a": 7.134, "b": 12.427, "c": 7.638, "beta": 108.31}, "sites": [["K", "2a", 0, 0, 0], ["K", "4g", 0, 0.3312, 0], ["Pa", "2d", 0, 0.5, 0.5], ["Pu", "4h", 0, 0.1665, 0.5], ["S", "4i", 0.2436, 0, 0.707], ["S", "8j", 0.2308, 0.338, 0.7078]], "relaxed_in": "r²SCAN+rVV10", "starting_structure": "a calculated one from the Alexandria database"}, "ground_state": {"method": "r²SCAN+rVV10", "program": "dft", "energy_above_hull_meV_per_atom": 6}, "notes_on_the_results": {"notes": ["By their coarse meshes of k-points, the list's energies can be several meV off.", "The magnetic order is undecided, since the lowest states are too close to rank with confidence. One of them has opposed spins and no net moment, and the values are for another.", "This is the lowest state found from 17 collinear starts. The list's distances and energies, per Pa or Pu atom, are from rougher runs with fewer k-points, on the structure relaxed from parallel spins. With the full k-points, and relaxed only where that promised a gain, the best other state lies 0.8 meV per Pa or Pu atom higher. The list leaves out further states, from +25 up.", "It is a half-metal, with its gap in the minority spin. r²SCAN puts the filled 5f levels of protactinium and plutonium too high and the empty ones too low, which can close a gap, and then makes its magnetic order and spin polarisation unreliable."]}}